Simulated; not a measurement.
{"formula": "ScTi2GaC", "space_group": "P4/mmm", "property": "relaxed structure and formation energy", "method": {"name": "r²SCAN", "program": "dft", "known_error": "On alloys and other crystals with few anions or none in our tests, it missed measured formation enthalpies by 0.05 eV per atom and volumes by 1.5% on average. Its competing phases and elements may have used any of our builds. Put on one zero, their energies agreed within 0.13 meV per atom in nine of ten, but about one magnetic run in fifty ended in another state."}, "notes": ["A learned potential took the relaxation's first steps, and DFT finished it. No distortion of lower symmetry was looked for, except any that an order of spins or orbitals brings, so the crystal may be unstable against one.", "The hull is built from a list of measured and predicted phases of these elements, in the same method. Most of those were relaxed by a learned potential and then loosely by DFT, which in a few left the potential's cell as it was.", "In our tests the cohesive energies of 22 transition metals missed by 0.4 eV per atom on average, and a compound carries its elements' errors in proportion.", "The states at the Fermi level are averaged over about 0.1 eV.", "Our list of phases has no other structure of this formula, so none was compared."], "structure": {"cell": {"a": 4.181, "c": 4.386}, "sites": [["Sc", "1a", 0, 0, 0], ["Ti", "2e", 0, 0.5, 0.5], ["Ga", "1c", 0.5, 0.5, 0], ["C", "1b", 0, 0, 0.5]], "relaxed_in": "r²SCAN", "before_relaxation": {"source": "a calculated one from the Alexandria database", "space_group": "P4/mmm", "cell": {"a": 4.2, "c": 4.401}, "sites": [["Sc", "1a", 0, 0, 0], ["Ti", "2e", 0, 0.5, 0.5], ["Ga", "1c", 0.5, 0.5, 0], ["C", "1b", 0, 0, 0.5]]}}, "values": {"formation_energy_eV_per_atom": -0.696, "energy_above_hull_meV_per_atom": 72, "cohesive_energy_eV_per_atom": 5.47, "band_gap_eV": 0.0, "states_at_fermi_level_per_eV_per_atom": 0.56, "unenhanced_sommerfeld_coefficient_mJ_per_K2_per_mol_of_atoms": 1.32, "density_g_per_cm3": 4.82, "volume_Å3_per_atom": 15.34, "magnetic_order": "none", "dimensions_of_bonding": 3, "is_polar": false, "nearest_neighbours_Å": {"Ti–C": 2.09, "Sc–C": 2.19, "Sc–Ga": 2.96}, "neighbours": {"Sc": "2 C at 2.19 Å (180° apart), 4 Ga at 2.96 Å and 8 Ti at 3.03 Å", "Ti": "2 C at 2.09 Å (180° apart), 4 Ti at 2.96 Å, 4 Sc at 3.03 Å and 4 Ga at 3.03 Å", "Ga": "4 Sc at 2.96 Å and 8 Ti at 3.03 Å [cuboctahedron]", "C": "4 Ti at 2.09 Å and 2 Sc at 2.19 Å [CTi₄Sc₂ octahedron]"}, "lowest_mixture_of_other_formulas": [{"formula": "Ti3C2", "space_group": "Fddd", "share_of_atoms": 0.333, "formation_energy_eV_per_atom": -0.903, "structure_is_from": "Alexandria"}, {"formula": "Sc3Ga2", "space_group": "I4/mcm", "share_of_atoms": 0.333, "formation_energy_eV_per_atom": -0.643, "structure_is_from": "the Materials Project"}, {"formula": "Ti3GaC", "space_group": "Cmcm", "share_of_atoms": 0.333, "formation_energy_eV_per_atom": -0.757, "structure_is_from": "OQMD"}], "energy_above_that_mixture_meV_per_atom": 72}, "notes_on_the_results": {"notes": ["The formation energy is relative to hcp Sc (ferromagnetic in r²SCAN, unlike the real metal; the moments lower that metal by about 40 meV per Sc atom), ω-Ti (lower in r²SCAN than its usual form), α-Ga and graphite.", "No lower state came from starting with parallel or opposed spins."]}, "run_times": {"relaxation_and_ground_state": ["The learned potential PET-MAD, first guess at the structure, which DFT may not use (5 atoms): 12 s on 4 vCPUs (AMD EPYC).", "r²SCAN single point, 12 runs: from 4 s (5 atoms, 392 k-points, light settings) to 24 s (10 atoms, 200 k-points, spin-polarised, light settings) on 4 vCPUs (AMD EPYC), summing to 2.2 min.", "r²SCAN relaxation (5 atoms, 490 k-points, 4 steps): 9 s on 4 vCPUs (AMD EPYC).", "r²SCAN single point with band energies (5 atoms, 588 k-points, bands at 250 k-points): 10 s on 4 vCPUs (AMD EPYC).", "Together these used 11 vCPU-minutes."]}}